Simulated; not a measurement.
{"material": "amorphous Si₃₉Ge₂₆Te₃₅", "family": "infrared chalcogenide glasses", "design": {"base": "Te", "second": "Ge", "second_percent": 26, "third": "Si", "third_percent": 39, "fourth": null, "fourth_percent": 0}, "nominal_atomic_percent": {"Ge": 26.0, "Si": 39.0, "Te": 35.0}, "method": "One cell of this glass, which learned potentials quenched from the melt and DFT then relaxed. One cell's values scatter about the glass's. The melts were cooled under a load, which was chosen to bring six trial glasses near their measured densities. So fast a quench leaves more disorder than a real glass has, and the composition may really crystallise or unmix. VASP then calculated the cells in r²SCAN+rVV10 at one k-point, without spin. A cell counts as relaxed if no force is over 0.15 eV/Å. A learned potential proposes how the ions follow a strain or a field, and directions in which it slides are pinned. That can leave one cell's modulus a fifth too high. The moduli are Voigt's averages, an upper bound. Neighbours are counted within 0.4 Å of the sum of their covalent radii but not across four-membered rings, and their means are over the atoms. The mean bond length averages each kind of bond's median. The formation energy is from the elements' crystals and molecules, whose runs had their own cutoff and k-meshes, with no correction. The electrons' responses are plain r²SCAN's. The spectrum is of independent electrons on a finer mesh, with the empty bands raised by HSE06's shift. Tauc's line is fitted where α is 100,000 to 400,000 per cm. The index is at 1550 nm, from that spectrum alone. The index leaves out the defects' absorption, below the Tauc gap or under 0.25 eV in r²SCAN. A nearly gapless cell's index can be a fifth from the others'.", "check_against_measurements": {"summary": "Against measurements on chalcogenide films and glasses, this method's mean error, and its root-mean-square error in a change, were: density 3% low and 4% (32 cases, and 1 with no value); Young's modulus 14% low and 20% (32 cases); index 7% high and 11% (18 cases); dielectric constant κ 4% high and 24% (8 cases, and 2 with no value); Tauc gap 22% low and 29% (27 cases). Over amorphous materials of all sorts, they were 1% high and 2% for 50 bond lengths, and 1% high and 13% for 53 coordination numbers. Between like materials the Tauc gap did no better than predicting no change. There were too few cases to judge dielectric constant κ. No formation energy or thermal conductivity was compared.", "properties": {"density": {"bar": "met", "least_change_taken_as_resolved": "10%"}, "Young's modulus": {"bar": "missed, with an error in a change of 20%, against a bar of 13% and 44% for predicting no change", "least_change_taken_as_resolved": "22%"}, "refractive index": {"bar": "missed, with an error in a change of 11%, against a bar of 3.5% and 22% for predicting no change", "least_change_taken_as_resolved": "13%"}, "mean bond length": {"bar": "missed, with an error in a change of 2.7% among films, against a bar of 2% and 22% for predicting no change", "least_change_taken_as_resolved": "4%"}, "mean coordination number": {"bar": "missed, with an error in a change of 13% (15% among films), against a bar of 10% and 69% for predicting no change", "least_change_taken_as_resolved": "17%"}}, "failed": {"Tauc gap, between like materials": "an error in a change of 29%, against a bar of 9% and 24% for predicting no change"}}, "atoms_in_the_cell": {"Ge": 26, "Si": 39, "Te": 35}, "density_g_per_cm3": 4.344, "youngs_modulus_gpa": 37.25, "mean_coordination": 3.32, "mean_bond_length_angstrom": 2.491, "formation_energy_ev_per_atom": 0.107, "static_dielectric_constant": 15.547, "refractive_index": 3.927, "tauc_gap_ev": 0.832, "bulk_modulus_gpa": 25.934, "shear_modulus_gpa": 14.775, "electronic_dielectric_constant": 12.154, "hse06_gap_between_levels_at_gamma_ev": 0.889, "failures": [], "structure_from_the_learned_potential": {"cubic_cell_side_angstrom": 14.122, "positions_angstrom": {"Ge": [[1.576, 12.473, 11.199], [7.29, 13.448, 2.291], [10.928, 0.228, 4.629], [2.51, 6.186, 10.471], [4.88, 5.343, 10.844], [9.284, 12.518, 7.764], [5.237, 2.052, 3.097], [11.872, 12.325, 12.041], [6.598, 7.021, 10.228], [8.513, 6.574, 0.088], [12.075, 6.061, 6.804], [8.147, 12.21, 5.594], [5.607, 8.639, 13.784], [8.161, 4.508, 3.519], [12.81, 5.724, 9.24], [5.736, 6.315, 6.652], [8.763, 3.164, 1.316], [7.564, 8.772, 3.304], [5.814, 7.331, 4.311], [0.452, 0.396, 6.783], [0.83, 7.11, 8.85], [11.925, 3.431, 6.566], [4.362, 10.655, 2.635], [12.928, 3.204, 9.009], [0.992, 2.748, 10.1], [10.521, 6.919, 9.587]], "Si": [[0.073, 9.212, 11.76], [7.001, 8.737, 11.873], [6.366, 9.927, 1.524], [11.925, 4.512, 13.403], [8.55, 0.0, 4.216], [3.713, 11.655, 11.79], [8.473, 5.699, 9.567], [0.654, 0.576, 11.141], [11.725, 1.839, 3.062], [5.167, 12.725, 3.462], [10.965, 10.599, 10.547], [12.065, 12.272, 5.096], [9.026, 8.535, 12.977], [11.676, 12.003, 7.379], [3.59, 9.729, 13.164], [9.496, 4.505, 13.501], [1.684, 6.86, 6.633], [13.603, 2.976, 0.115], [12.654, 7.663, 12.486], [6.96, 10.863, 10.962], [1.112, 4.587, 11.623], [14.065, 11.369, 12.576], [2.858, 2.861, 8.592], [7.708, 11.654, 0.712], [6.106, 6.435, 0.435], [7.006, 12.41, 12.741], [8.993, 10.114, 4.744], [12.636, 14.087, 10.476], [11.09, 1.194, 6.832], [12.604, 14.009, 8.115], [3.858, 8.684, 3.937], [10.719, 8.422, 11.439], [2.577, 10.067, 1.122], [13.104, 5.562, 11.631], [10.914, 8.109, 7.576], [12.038, 9.964, 8.529], [8.932, 11.729, 10.04], [0.053, 9.351, 9.398], [6.008, 5.621, 2.648]], "Te": [[3.355, 0.3, 3.145], [9.908, 10.443, 0.311], [13.947, 6.446, 4.999], [12.552, 6.659, 0.682], [2.99, 0.553, 7.542], [14.106, 2.449, 2.539], [2.343, 7.725, 2.15], [0.183, 0.631, 13.615], [11.035, 4.058, 3.973], [7.888, 4.833, 7.259], [2.696, 9.137, 6.122], [11.37, 10.188, 3.843], [5.263, 8.22, 8.376], [7.014, 1.859, 5.083], [8.339, 3.822, 11.306], [1.316, 11.475, 8.803], [0.318, 2.891, 5.957], [8.874, 1.031, 7.974], [4.941, 11.469, 9.619], [9.351, 6.954, 2.553], [8.647, 13.865, 11.486], [1.689, 4.19, 14.011], [2.085, 7.801, 12.544], [8.638, 8.867, 6.917], [0.402, 11.318, 0.981], [10.525, 1.218, 0.939], [5.031, 2.897, 9.873], [5.588, 12.059, 5.884], [6.649, 1.54, 0.841], [4.716, 13.368, 13.309], [3.36, 4.823, 6.682], [4.968, 4.582, 13.345], [0.404, 12.798, 4.764], [3.916, 4.245, 2.911], [11.478, 2.167, 10.979]]}}, "structure_relaxed_by_dft": {"cubic_cell_side_angstrom": 14.174, "positions_angstrom": {"Ge": [[1.584, 12.545, 11.247], [7.327, 13.538, 2.342], [11.042, 0.179, 4.622], [2.502, 6.231, 10.331], [4.878, 5.385, 10.789], [9.328, 12.515, 7.765], [5.297, 2.142, 3.331], [11.889, 12.442, 12.148], [6.686, 7.014, 10.173], [8.522, 6.638, 0.067], [11.975, 5.993, 6.868], [8.23, 12.209, 5.573], [5.632, 8.723, 13.796], [8.008, 4.652, 3.443], [12.747, 5.845, 9.354], [6.01, 5.955, 6.579], [8.731, 3.248, 1.325], [7.57, 8.847, 3.307], [5.865, 7.414, 4.395], [0.495, 0.284, 6.777], [0.671, 7.231, 8.857], [12.109, 3.299, 6.642], [4.356, 10.702, 2.61], [12.904, 3.341, 9.138], [0.949, 2.737, 10.115], [10.582, 7.104, 9.719]], "Si": [[0.109, 9.277, 11.796], [7.039, 8.755, 11.856], [6.401, 10.005, 1.506], [11.947, 4.574, 13.51], [8.618, 0.006, 4.274], [3.733, 11.737, 11.81], [8.659, 5.716, 9.657], [0.614, 0.583, 11.197], [11.775, 1.918, 3.12], [5.182, 12.789, 3.427], [11.018, 10.733, 10.605], [12.141, 12.234, 5.08], [9.052, 8.601, 13.01], [11.711, 11.99, 7.354], [3.61, 9.819, 13.182], [9.516, 4.553, 13.548], [1.42, 6.801, 6.617], [13.632, 3.024, 0.097], [12.741, 7.727, 12.545], [6.998, 10.894, 10.998], [1.123, 4.644, 11.595], [14.104, 11.429, 12.586], [2.804, 2.768, 8.603], [7.715, 11.751, 0.705], [6.101, 6.508, 0.395], [7.007, 12.459, 12.774], [9.09, 10.135, 4.724], [12.708, 14.069, 10.473], [11.233, 1.095, 6.858], [12.715, 13.93, 8.133], [3.873, 8.716, 3.958], [10.815, 8.583, 11.555], [2.575, 10.129, 1.082], [13.142, 5.591, 11.726], [10.966, 8.179, 7.63], [12.055, 10.033, 8.591], [8.958, 11.784, 10.056], [14.167, 9.463, 9.455], [5.948, 5.783, 2.619]], "Te": [[3.389, 0.367, 3.233], [9.895, 10.516, 0.323], [13.823, 6.331, 4.927], [12.609, 6.709, 0.704], [3.025, 0.465, 7.546], [14.116, 2.63, 2.55], [2.369, 7.8, 2.104], [0.113, 0.662, 13.677], [10.825, 3.908, 4.31], [8.647, 4.881, 7.288], [2.588, 9.02, 6.142], [11.473, 10.148, 3.831], [5.42, 8.076, 8.204], [7.101, 1.766, 5.351], [8.407, 3.838, 11.371], [1.334, 11.533, 8.839], [0.388, 2.729, 5.889], [8.976, 1.03, 7.958], [4.96, 11.436, 9.645], [9.339, 6.975, 2.56], [8.592, 13.936, 11.465], [1.709, 4.2, 13.986], [2.153, 7.867, 12.499], [8.7, 8.921, 6.922], [0.389, 11.373, 0.932], [10.526, 1.33, 1.011], [5.023, 2.89, 9.842], [5.669, 11.92, 5.784], [6.6, 1.588, 0.98], [4.739, 13.468, 13.325], [3.197, 4.944, 7.214], [4.962, 4.644, 13.308], [0.462, 12.647, 4.821], [3.915, 4.325, 3.041], [11.43, 2.06, 10.917]]}}, "run_times": ["melt and quench on a learned NEP in LAMMPS, and an anneal on PET-MAD-S 1.6, 6 runs (100 atoms): 785 to 967 s each on 4 vCPUs (AMD EPYC, Intel Xeon).", "r²SCAN+rVV10 relaxation in VASP, 6 runs (100 atoms): 407 to 689 s each on 16 vCPUs (AMD EPYC, Intel Xeon).", "r²SCAN response to a field in VASP, 4 runs (100 atoms): 1,104 to 3,475 s each on 16 vCPUs (AMD EPYC, Intel Xeon).", "r²SCAN+rVV10 force constants in VASP, 4 runs (100 atoms): 455 to 588 s each on 16 vCPUs (AMD EPYC, Intel Xeon).", "r²SCAN+rVV10 elastic constants in VASP, 6 runs (100 atoms): 627 to 1,068 s each on 16 vCPUs (AMD EPYC, Intel Xeon).", "HSE06 levels in VASP, 4 runs (100 atoms): 101 to 179 s each on 16 vCPUs (AMD EPYC, Intel Xeon).", "r²SCAN optical spectrum in VASP, 4 runs (100 atoms): 308 to 549 s each on 16 vCPUs (AMD EPYC, Intel Xeon)."]}